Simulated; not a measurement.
{"formula": "V2W2Mo3", "space_group": "C2/m", "property": "relaxed structure and formation energy", "method": {"name": "r²SCAN", "program": "dft", "known_error": "On alloys and other crystals with few anions or none in our tests, it missed measured formation enthalpies by 0.05 eV per atom and volumes by 1.5% on average. Its competing phases and elements may have used any of our builds. Put on one zero, their energies agreed within 0.13 meV per atom in nine of ten, but about one magnetic run in fifty ended in another state."}, "notes": ["A learned potential took the relaxation's first steps, and DFT finished it. No distortion of lower symmetry was looked for, except any that an order of spins or orbitals brings, so the crystal may be unstable against one.", "The values with spin–orbit coupling rest on a further run, with no atom moved. All the others leave it out.", "The hull is built from a list of measured and predicted phases of these elements, in the same method. Most of those were relaxed by a learned potential and then loosely by DFT, which in a few left the potential's cell as it was.", "In our tests the cohesive energies of 22 transition metals missed by 0.4 eV per atom on average, and a compound carries its elements' errors in proportion.", "The states at the Fermi level are averaged over about 0.1 eV.", "A label such as Mo1 counts that element's sites, in the structure's order.", "The formation energy is relative to bcc V, bcc W and bcc Mo."], "structure": {"cell": {"a": 9.847, "b": 3.107, "c": 6.919, "beta": 97.68}, "sites": [["V", "4i", 0.1433, 0, 0.4288], ["W", "4i", 0.4284, 0, 0.2915], ["Mo", "2a", 0, 0, 0], ["Mo", "4i", 0.286, 0, 0.8531]], "relaxed_in": "r²SCAN", "before_relaxation": {"source": "a calculated one from the Alexandria database", "space_group": "C2/m", "cell": {"a": 9.9, "b": 3.124, "c": 6.957, "beta": 97.71}, "sites": [["V", "4i", 0.1434, 0, 0.4288], ["W", "4i", 0.4288, 0, 0.2916], ["Mo", "2a", 0, 0, 0], ["Mo", "4i", 0.2857, 0, 0.8528]]}}, "values": {"formation_energy_eV_per_atom": -0.088, "energy_above_hull_meV_per_atom": 26, "cohesive_energy_eV_per_atom": 6.11, "band_gap_eV": 0.0, "states_at_fermi_level_per_eV_per_atom": 0.48, "unenhanced_sommerfeld_coefficient_mJ_per_K2_per_mol_of_atoms": 1.14, "density_g_per_cm3": 11.99, "volume_Å3_per_atom": 14.98, "magnetic_order": "none", "formation_energy_with_spin_orbit_eV_per_atom": -0.081, "band_gap_with_spin_orbit_eV": 0.0, "states_at_fermi_level_with_spin_orbit_per_eV_per_atom": 0.48, "dimensions_of_bonding": 3, "is_polar": false, "nearest_neighbours_Å": {"V–W": 2.65, "V–Mo": 2.66, "Mo–Mo": 2.7}, "neighbours": {"V": "5 W (2 at 2.65, 2 at 2.69 and 1 at 3.08 Å), 4 Mo (2 at 2.66, 1 at 3.08 and 1 at 3.11 Å) and 5 V (2 at 2.69 and 3 at 3.11 Å)", "W": "5 V (2 at 2.65, 2 at 2.69 and 1 at 3.08 Å), 6 Mo (4 at 2.70 to 2.71 and 2 at 3.11 to 3.17 Å) and 3 W (1 at 3.04 and 2 at 3.11 Å)", "Mo1": "8 Mo (4 at 2.70, 2 at 3.11 and 2 at 3.12 Å), 4 W at 2.71 Å and 2 V at 3.11 Å", "Mo2": "3 V (2 at 2.66 and 1 at 3.08 Å), 4 W (2 at 2.70, 1 at 3.11 and 1 at 3.17 Å) and 7 Mo (4 at 2.70 to 2.73 and 3 at 3.11 to 3.12 Å)"}, "lowest_mixture_of_other_formulas": [{"formula": "VMo2", "space_group": "I4/mmm", "share_of_atoms": 0.536, "formation_energy_eV_per_atom": -0.131, "structure_is_from": "Alexandria"}, {"formula": "V2W7", "space_group": "P-3m1", "share_of_atoms": 0.321, "formation_energy_eV_per_atom": -0.087, "structure_is_by_analogy": true}, {"formula": "VWMo2", "space_group": "Fm-3m", "share_of_atoms": 0.143, "formation_energy_eV_per_atom": -0.111, "structure_is_from": "OQMD"}], "energy_above_that_mixture_meV_per_atom": 26}, "notes_on_the_results": {"notes": ["Another structure of this formula, one from Alexandria in space group C2/m too but with its atoms arranged differently, lies 13 meV per atom below the crystal. That structure has a formation energy of −0.102 eV per atom and 15.0 Å³ per atom, and is listed with 7 atoms in its primitive cell. On its own mesh of k-points, that structure's gap is zero in r²SCAN.", "No lower state came from starting with parallel or opposed spins."]}, "run_times": {"relaxation_and_ground_state": ["The learned potential PET-OMat, first guess at the structure, which DFT may not use (7 atoms): 7 s on 4 vCPUs (AMD EPYC).", "r²SCAN single point, 7 runs (7 atoms): from 16 s (384 k-points, light settings) to 47 s (400 k-points, spin-polarised, light settings) on 4 vCPUs (Intel Xeon), summing to 3.6 min.", "r²SCAN single point, 5 runs: from 7 s (7 atoms, 960 k-points) to 25 s (14 atoms, 192 k-points, spin-polarised, light settings) on 16 vCPUs, summing to 80 s.", "r²SCAN relaxation, 2 runs (7 atoms): 9 s (384 k-points, 6 steps) and 11 s (960 k-points, 4 steps) on 16 vCPUs (AMD EPYC).", "r²SCAN single point with band energies (7 atoms, 480 k-points, bands at 578 k-points): 13 s on 16 vCPUs (Intel Xeon).", "r²SCAN single point with density of states (7 atoms, 225 k-points, 1,800-point k-mesh for the density of states): 9 s on 16 vCPUs (AMD EPYC).", "r²SCAN+SOC single point with density of states (7 atoms, 225 k-points, 1,800-point k-mesh for the density of states): 30 s on 16 vCPUs (Intel Xeon).", "Together these used 55 vCPU-minutes."]}}